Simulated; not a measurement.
{"formula": "Cs3K2PuF9", "space_group": "P-3m1", "property": "magnetic ground state among collinear orders", "method": {"name": "r²SCAN", "program": "dft", "known_error": "On compounds of Ce, Yb and the actinides in our tests, it told rightly whether a magnet has a net moment or is an antiferromagnet in 29 of 41, and gave moments to 30 of 43 that have no magnetic order."}, "notes": ["The moments are spins alone, and a site's is that within a sphere whose radius is about 0.4 of its atom's shortest bond.", "The values with spin–orbit coupling rest on a further run, with no atom moved and the spins started along c. All the others leave it out. A small change in an actinide's spin doesn't show that the coupling matters little.", "A partly filled 5f shell has several states in r²SCAN, and a calculation can end in one that is up to 0.1 eV per atom above the lowest, with another gap and another ranking of the magnetic orders.", "The moments on plutonium are the spins alone, without the orbital moment, which opposes the spin and is usually as large or larger. The real moments on plutonium, and their order, may be quite different, or they may vanish.", "r²SCAN puts the filled 5f levels of plutonium too high and the empty ones too low, so the real gap may be much wider than r²SCAN's, as it was by 1.5 to 2 eV in our tests of three dioxides."], "caution": "Some of these results are doubtful; see the notes after them.", "structure": {"cell": {"a": 6.782, "c": 8.641}, "sites": [["Cs", "1a", 0, 0, 0], ["Cs", "2d", "1/3", "2/3", 0.242], ["K", "2d", "1/3", "2/3", 0.8171], ["Pu", "1b", 0, 0, 0.5], ["F", "3e", 0.5, 0, 0], ["F", "6i", 0.1444, 0.8556, 0.6541]], "relaxed_in": "r²SCAN", "starting_structure": "a calculated one from the Alexandria database"}, "values": {"magnetic_order": "ferromagnetic", "kind_of_order_is_decided_in_this_method": false, "net_moment_μB_per_formula_unit": 4.0, "magnetisation_T": 0.14, "site_moments_μB": {"Pu": 3.5}, "with_spin_orbit": {"sizes_of_spin_moments_μB": {"Pu": 3.34}, "net_spin_moment_μB_per_formula_unit": 3.84}, "without_it_on_the_same_k_points": {"sizes_of_spin_moments_μB": {"Pu": 3.5}, "net_spin_moment_μB_per_formula_unit": 4.0}, "list_of_orders": [{"order": "parallel spins", "energy_meV_per_magnetic_atom": 0}, {"order": "spins opposed in none of the Pu–Pu pairs at 6.78 Å and all at 8.64 Å", "energy_meV_per_magnetic_atom": 0.0}, {"order": "spins opposed in 2/3 of the Pu–Pu pairs at 6.78 Å and all at 8.64 Å", "energy_meV_per_magnetic_atom": 0.0}, {"order": "spins opposed in 2/3 of the Pu–Pu pairs at 6.78 Å and none at 8.64 Å", "energy_meV_per_magnetic_atom": 0.1}]}, "ground_state": {"method": "r²SCAN", "program": "dft", "energy_above_hull_meV_per_atom": 37}, "notes_on_the_results": {"notes": ["By their coarse meshes of k-points, the list's energies can be several meV off.", "The lowest orders that were compared lie within 1 meV per magnetic atom of each other, so in this method the crystal would order only below about 10 K, if at all, unless other pairs of spins couple more strongly.", "The magnetic order is undecided, since the lowest states are too close to rank with confidence. One of them has opposed spins and no net moment, and the values are for another.", "This is the lowest state found from four collinear starts. The list's distances and energies, per Pu, are from rougher runs with fewer k-points, on the structure relaxed from parallel spins. With the full k-points, and relaxed only where that promised a gain, the best other state lies within 0.1 meV per Pu of it."]}}